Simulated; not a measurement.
{"fragment": "H", "formula": "H", "covered_by": "iPr-amd*, 2 in the cell, or 1.3 a nm²", "abbreviations": {"iPr-amd": "N,N'-diisopropylacetamidinate, C8H17N2"}, "face": "CoSi(100)", "about": "Part of a network of reactions for the thermal atomic layer deposition of CoSi on itself. The slab was cut from the crystal at rev-vdW-DF2's lattice (a = 4.419 Å), and is 7.5 Å thick, with its lowest 50% of atoms held and Co and Si outermost. In rev-vdW-DF2 it had the lowest surface energy, by only 1 to 3%, of 29 endings of 6 low-index faces that aren't polar, each in its smallest cell, at chemical potentials midway between those of the film's equilibria with its two neighbouring solids. In rev-vdW-DF2's tests of this slab with Cl, CO and an adatom, a finer k-mesh than the energies' moved an energy of adsorption by up to 0.008 eV (0.5%), a wider cell (where the site was the same) by 0.005 eV (0.3%), and more held layers by 0.01 eV (0.7%), where the percentages are of those energies' mean size. The clean slab has no moment in rev-vdW-DF2, but r²SCAN+rVV10 has a magnetic state that is 20 meV an atom lower, which isn't used.", "method": "Plane-wave PAW DFT in our DFT code. rev-vdW-DF2 made the structures and vibrations, from starts that learned potentials proposed, and r²SCAN+rVV10, optB88-vdW and RPBE are single points on those structures. optB88-vdW is close kin to rev-vdW-DF2, so their agreement shows little. RPBE has no dispersion, so it binds large fragments too weakly, to the slab and to each other. A star marks what is adsorbed. Energies are electronic, with no zero-point energy unless they say so. PET-MAD ran with D3 dispersion. The slab is Co64Si64, with its lowest 64 atoms held, in a cell of 1.56 nm² by 25 Å, with a dipole correction. Its k-mesh is 2×2 shifted for structures and 2×2 shifted for energies, which are extrapolated from a Gaussian smearing of 0.2 eV. Each energy had a search for lower electronic states. rev-vdW-DF2's also tested for a magnet, and the other methods have spin only where it found one. In a bond or a structure the slab's atoms are marked (s) and the layer's (l), and z is from the slab's highest atom under the layer alone. Atoms count as bonded within 1.22 times the sum of their covalent radii plus 0.1 Å, and hollows of different stacking aren't told apart. Wavenumbers are with the slab held still, so by the reduced mass the stretch of a bond to one of its atoms is too low, by up to about half where that atom is much the lighter. The layer is held still too, so the stretch of a heavy atom's bond to one of its light atoms can be several times too low. The layer's copies are spectators, and whatever the equation names is added to them. Every structure has that same count, which stay whole on the slab but are arranged anew, and its energy is taken against the layer alone, as its own search arranged it, which needn't be the lowest way. What is added can squeeze the spectators into the rest of a small cell, which can cost more than on a wide face at this coverage. Only a metal atom that is added, bare or in a complex, may bond to spectators, and not if one of its ligands is their like. Any other bond to one counts as another species, and so as another step. Whether such a layer would form, or last at a process's temperature, isn't tested here.", "the_layer_alone_in_rev-vdW-DF2": {"copies_by_their_bonds": {"N to 1 Co; N to 1 Si": 2}}, "known_errors": ["Against 9 binding energies of H, O and small molecules on Ru, Rh and Ir, derived from measurements, the mean absolute error was 0.33 eV (29% of the mean size) in rev-vdW-DF2, 0.49 (43%) in r²SCAN+rVV10, 0.33 (29%) in optB88-vdW and 0.29 (25%) in RPBE. In rev-vdW-DF2, all of them were too strong. RPBE's error is mostly that of NH₃ and two alkanes, which it binds too weakly or not at all. In rev-vdW-DF2, 7 differences between them of over 0.2 eV (0.61 on average) were 25% off, and 100% had the right sign. So rev-vdW-DF2 missed our pass mark (0.2 eV and 25%, with differences under 50% off and 85% right in sign). Trends between faces are barely tested. No measured case had a halogen, a precursor or a large ligand, or was on Mo or a compound.", "That check is of clean faces. Among spectators only two values were checked, water's binding among O on Ru and CO's barrier to burning among O on Rh (with 0.44 of a layer, against the measured 0.5), and the mean absolute error was 0.18 eV (20% of the mean size) in rev-vdW-DF2, 0.33 (37%) in r²SCAN+rVV10, 0.18 (21%) in optB88-vdW and 0.27 (30%) in RPBE. These are too few for a pass.", "A lower arrangement may exist. A fragment that is no step's reactant has seldom had such a start.", "Of 161 random states and tops on covered faces, a search twice as long from another seed found one lower by over 0.1 eV for 29 (18%), by 1.12 eV at most, and only a higher one for 25. It found one for 1 of the 2 that had none.", "In 14 random cases with no spin in the narrower cells, VASP's r²SCAN+rVV10 gave the saddles' heights over their two ends within 0.008 eV of this program's on average (1.0% of their mean size), and 0.04 eV at worst."], "search": "The learned potential PET-MAD relaxed 72 starts, and then 32 changes to the lowest. Some were set aside, as a spectator broke up (8 starts). Another learned potential relaxed the lowest again. DFT relaxed 4 of the proposed structures.", "reaction": "0.5 H2(g) → H*", "its_energy_eV": {"covered": {"rev-vdW-DF2": -0.25, "r²SCAN+rVV10": -0.33, "optB88-vdW": -0.21, "RPBE": -0.08, "range": "0.25 eV, 115% of their mean size (0.12 eV without RPBE)", "signs": "agree"}, "clean": {"rev-vdW-DF2": -0.22, "r²SCAN+rVV10": -0.29, "optB88-vdW": -0.19, "RPBE": -0.12}}, "rise_from_the_clean_face_eV": {"rev-vdW-DF2": -0.02, "r²SCAN+rVV10": -0.04, "optB88-vdW": -0.02, "RPBE": 0.04, "range": "0.08 eV, of values near zero (0.02 eV without RPBE)", "signs": "differ, but only by RPBE's"}, "in_rev-vdW-DF2": {"bonded": "H to 1 Co and 1 Si", "bonded_on_the_clean_face": "H to 1 Co and 1 Si", "bonds_to_the_slab_Å": {"H1–Co(s)": [1.63], "H1–Si(s)": [1.75]}, "bader_charge_e": -0.46, "work_function_eV": {"the_layer_alone": 3.44, "with_it": 3.44}, "wavenumbers_cm-1": "506 801 1403", "to_the_nearest_spectators_Å": ["H1–H(l) 2.76", "H1–H(l) 3.36"], "structure_Å": "H1 0.00 0.00 1.05; Si(s) 0.76 -1.02 -0.16; Co(s) -0.26 1.08 -0.14; H(l) 2.07 0.20 2.87; H(l) 1.39 -2.24 3.13"}, "notes": ["Some of the clean face's values are from a cell of another width."], "run_times": ["a search for a fragment's layers with the learned potential PET-MAD (236 atoms): 4,004 s on 16 vCPUs (AMD EPYC).", "anneals by molecular dynamics, and relaxations with a learned potential, and not DFT (182 atoms): 47 s on one shared H100.", "relaxations with a learned potential, and not DFT, 2 runs (182 to 183 atoms): 3 s each on one shared H100.", "rev-vdW-DF2 relaxation of a slab in our DFT code, 9 runs (182 to 183 atoms): 315 to 1,450 s each on 16 vCPUs (AMD EPYC, Intel Xeon).", "rev-vdW-DF2 single point on a slab in our DFT code, with a search for lower electronic states, 4 runs (182 to 183 atoms): 168 to 2,503 s each on 16 vCPUs (AMD EPYC, Intel Xeon).", "a search for a fragment's poses with the learned potential PET-MAD (129 atoms): 104 s on 16 vCPUs (Intel Xeon).", "a search for a fragment's poses among spectators with the learned potential PET-MAD (183 atoms): 859 s on 16 vCPUs (AMD EPYC).", "r²SCAN+rVV10 single point on a slab in our DFT code, with a search for lower electronic states, 2 runs (182 to 183 atoms): 264 to 472 s each on 16 vCPUs (AMD EPYC).", "optB88-vdW single point on a slab in our DFT code, with a search for lower electronic states, 2 runs (182 to 183 atoms): 71 to 88 s each on 16 vCPUs (AMD EPYC).", "RPBE single point on a slab in our DFT code, with a search for lower electronic states, 2 runs (182 to 183 atoms): 44 to 63 s each on 16 vCPUs (AMD EPYC).", "rev-vdW-DF2 force constants of an adsorbate by finite differences in our DFT code (183 atoms): 188 s on 16 vCPUs (AMD EPYC)."]}